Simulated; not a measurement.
{"step": "SiH4* → SiH3* + H*", "covered_by": "CH3*, 14 in the cell, or 10.3 a nm²", "face": "C54-TiSi₂(111)", "about": "Part of a network of reactions for the thermal atomic layer deposition of TiSi2 on itself. The slab was cut from the crystal at rev-vdW-DF2's lattice (a = 4.805, b = 8.267, c = 8.541 Å), and is 6.9 Å thick, with its lowest 42% of atoms held and Si outermost. In rev-vdW-DF2 it had the lowest surface energy of 26 endings of 9 low-index faces that aren't polar, each in its smallest cell, at chemical potentials midway between those of the film's equilibria with its two neighbouring solids. In rev-vdW-DF2's tests of this slab with Cl, CO and an adatom, a finer k-mesh than the energies' moved an energy of adsorption by up to 0.01 eV (1.1%), a wider cell (where the site was the same) by 0.006 eV (0.5%), and more held layers by 0.04 eV (3.5%), where the percentages are of those energies' mean size. The film is taken to be this form of the crystal, though it may grow in another, or be amorphous.", "method": "Plane-wave PAW DFT in our DFT code. rev-vdW-DF2 made the structures and vibrations, from starts that learned potentials proposed, and r²SCAN+rVV10, optB88-vdW and RPBE are single points on those structures. optB88-vdW is close kin to rev-vdW-DF2, so their agreement shows little. RPBE has no dispersion, so it binds large fragments too weakly, to the slab and to each other. A star marks what is adsorbed. Energies are electronic, with no zero-point energy unless they say so. PET-MAD ran with D3 dispersion. The slab is Ti24Si48, with its lowest 30 atoms held, in a cell of 1.36 nm² by 27.5 Å, with a dipole correction. Its k-mesh is 2×2 shifted for structures and 3×3 for energies, which are extrapolated from a Gaussian smearing of 0.2 eV. Each energy had a search for lower electronic states. rev-vdW-DF2's also tested for a magnet, and the other methods have spin only where it found one. In a bond or a structure the slab's atoms are marked (s) and the layer's (l), and z is from the slab's highest atom under the layer alone. Atoms count as bonded within 1.22 times the sum of their covalent radii plus 0.1 Å, and hollows of different stacking aren't told apart. Wavenumbers are with the slab held still, so by the reduced mass the stretch of a bond to one of its atoms is too low, by up to about half where that atom is much the lighter. The layer is held still too, so the stretch of a heavy atom's bond to one of its light atoms can be several times too low. The layer's copies are spectators, and whatever the equation names is added to them. Every structure has that same count, which stay whole on the slab but are arranged anew, and its energy is taken against the layer alone, as its own search arranged it, which needn't be the lowest way. What is added can squeeze the spectators into the rest of a small cell, which can cost more than on a wide face at this coverage. Only a metal atom that is added, bare or in a complex, may bond to spectators, and not if one of its ligands is their like. Any other bond to one counts as another species, and so as another step. Whether such a layer would form, or last at a process's temperature, isn't tested here. Each reactant and product is at its lowest found, in a cell of its own with the whole layer. But SiH4* was sought by landing the free molecule, so a lower form may lie behind a barrier. A path may pass through such a form, and the values still count from the given one.", "the_layer_alone_in_rev-vdW-DF2": {"copies_by_their_bonds": {"C to 1 Si": 9, "C to 1 Si and 1 Ti; H to 1 Ti": 3, "C to 1 Si and 1 Ti": 1, "C to 1 Si and 2 Ti; H to 1 Ti (×2)": 1}, "it_rebuilds_the_face": "It moves atoms of the slab by up to about 1.6 Å."}, "search": "The learned potential PET-MAD began 18 scans and 40 guesses with the bonds half made, tried tops in 64 further arrangements of the spectators, and refined the lowest. DFT tried 1 of its lowest paths, and a lower one may exist. Moves between sites, of the spectators too, are taken to be faster than the step.", "known_errors": ["Against 15 barriers of small molecules on Ru, Rh, Ir and NiAl, derived from measurements (three are those of functionals that match molecular beams, one of them RPBE), the mean absolute error was 0.41 eV (46% of the mean size) in rev-vdW-DF2, 0.50 (55%) in r²SCAN+rVV10, 0.35 (39%) in optB88-vdW and 0.16 (18%) in RPBE. On average rev-vdW-DF2 put the 7 from the gas 0.56 eV (77%) too low, the 5 splittings on the surface 0.29 eV (31%) too low and the 3 recombinations 0.28 eV (22%) too high. In rev-vdW-DF2, 29 differences between them of over 0.2 eV (0.87 on average) were 58% off, and 86% had the right sign. So rev-vdW-DF2 missed our pass mark (0.2 eV and 25%, with differences under 50% off and 85% right in sign). RPBE met it. Trends between faces are barely tested. No measured case had a halogen, a precursor or a large ligand, or was on Mo or a silicide.", "That check is of clean faces. Among spectators only two values were checked, water's binding among O on Ru and CO's barrier to burning among O on Rh (with 0.44 of a layer, against the measured 0.5), and the mean absolute error was 0.18 eV (20% of the mean size) in rev-vdW-DF2, 0.33 (37%) in r²SCAN+rVV10, 0.18 (21%) in optB88-vdW and 0.27 (30%) in RPBE. These are too few for a pass.", "A lower arrangement may exist. A fragment that is no step's reactant has seldom had such a start.", "Of 161 random states and tops on covered faces, a search twice as long from another seed found one lower by over 0.1 eV for 29 (18%), by 1.12 eV at most, and only a higher one for 25. It found one for 1 of the 2 that had none.", "In 14 random cases with no spin in the narrower cells, VASP's r²SCAN+rVV10 gave the saddles' heights over their two ends within 0.008 eV of this program's on average (1.0% of their mean size), and 0.04 eV at worst."], "outcome": "The top is a saddle that was converged on DFT's forces, with a negative curvature along its mode. DFT relaxations from its two sides gave the structures before and after it. Those could stop at 0.05 eV/Å, so either may be a shelf and no true minimum.", "top_above_the_reactants_eV": {"covered": {"rev-vdW-DF2": 0.86, "r²SCAN+rVV10": 0.76, "optB88-vdW": 0.99, "RPBE": 1.3, "range": "0.54 eV, 55% of their mean size (0.23 eV without RPBE)"}}, "top_above_the_free_molecule_eV": {"covered": {"rev-vdW-DF2": 0.64, "r²SCAN+rVV10": 0.53, "optB88-vdW": 0.69, "RPBE": 1.4, "range": "0.87 eV, 107% of their mean size (0.16 eV without RPBE)", "signs": "agree"}, "clean": {"r²SCAN+rVV10": -0.36, "optB88-vdW": -0.3, "RPBE": 0.18}}, "top_above_the_products_eV": {"covered": {"rev-vdW-DF2": 0.75, "r²SCAN+rVV10": 0.8, "optB88-vdW": 0.71, "RPBE": 0.68, "range": "0.12 eV, 16% of their mean size (0.09 eV without RPBE)"}, "clean": {"r²SCAN+rVV10": 0.37, "optB88-vdW": 0.3, "RPBE": 0.28}}, "reaction_energy_eV": {"covered": {"r²SCAN+rVV10": -0.04, "optB88-vdW": 0.28, "RPBE": 0.62, "signs": "differ"}, "clean": {"rev-vdW-DF2": -0.47, "r²SCAN+rVV10": -0.54, "optB88-vdW": -0.35, "RPBE": -0.2}}, "rise_of_the_top_from_the_clean_face_eV": {"r²SCAN+rVV10": 0.9, "RPBE": 1.22, "signs": "agree"}, "rates": {"about": "By transition-state theory, at kT/h over the highest in free energy of the top and the two sides, with no tunnelling, diffusion or count of equivalent paths. Where two fragments meet, a constant is per site, and is to be multiplied by both coverages. The adsorbate's atoms vibrate harmonically on a rigid slab, with imaginary modes and those under 50 cm⁻¹ raised to that, which understates the entropy of what is loosely bound. They leave out the layer's own vibrations and the entropy of its arrangements.", "°C": [200, 300, 400], "forward": {"rev-vdW-DF2_zero_point_change_to_the_top_eV": 0.01, "rev-vdW-DF2_prefactor_over_the_top_at_300_°C_per_s": "1.6e+10", "log10_rate_constant_per_s": {"rev-vdW-DF2": [1.0, 2.5, 3.6], "r²SCAN+rVV10": [2.1, 3.4, 4.4], "optB88-vdW": [-0.4, 1.4, 2.6], "RPBE": [-3.7, -1.3, 0.3], "range": [5.8, 4.7, 4.1], "range_without_RPBE": [2.5, 2.0, 1.8]}}, "backward": {"rev-vdW-DF2_zero_point_change_to_the_top_eV": -0.05, "rev-vdW-DF2_prefactor_over_the_top_at_300_°C_per_s": "1.2e+13", "log10_rate_constant_per_s": {"rev-vdW-DF2": [5.6, 6.9, 7.9], "r²SCAN+rVV10": [5.0, 6.5, 7.5], "optB88-vdW": [5.9, 7.2, 8.2], "RPBE": [6.3, 7.6, 8.4], "range": [1.3, 1.1, 0.9], "range_without_RPBE": [0.9, 0.7, 0.7]}}, "from_the_gas": {"about": "Of an ideal gas that is trapped at every collision, and then either leaves or takes this step, on 15 sites a nm². It assumes a free way to where the path begins, which may be a ready hole in the layer, so the real chance may be orders of magnitude lower.", "collisions_per_site_and_s_at_10_Pa": [14000.0, 13000.0, 12000.0], "log10_chance_per_collision_if_the_way_in_is_free": {"rev-vdW-DF2": [-10.8, -9.5, -8.5], "r²SCAN+rVV10": [-9.7, -8.6, -7.8], "optB88-vdW": [-11.4, -9.9, -8.9], "RPBE": [-19.0, -16.2, -14.3], "range": [9.3, 7.6, 6.5], "range_without_RPBE": [1.7, 1.3, 1.1]}}}, "in_rev-vdW-DF2": {"apart": {"SiH4*": "it lies clear of the slab", "H*": "H to 1 Si and 1 Ti", "SiH3*": "Si to 1 Si and 1 Ti; H to 1 Ti"}, "along_the_path": {"before": {"eV_against_the_top_on_the_structures_mesh": -0.07, "parting_Si1–H4_Å": 1.54, "bonded": "Si to 1 Ti; H to 1 Ti"}, "top": {"eV_against_the_top_on_the_structures_mesh": 0.0, "parting_Si1–H4_Å": 1.69, "bonded": "Si to 1 Si and 1 Ti; H to 1 Ti"}, "after": {"eV_against_the_top_on_the_structures_mesh": -0.22, "parting_Si1–H4_Å": 2.65, "bonded": "Si to 1 Si and 1 Ti; H to 1 Si and 1 Ti"}}, "at_the_top": {"bonds_to_the_slab_Å": {"Si1–Ti(s)": [2.82], "Si1–Si(s)": [2.83], "H4–Ti(s)": [1.81]}, "own_bonds_Å": {"Si1–H2": 1.49, "Si1–H3": 1.49, "Si1–H4": 1.69, "Si1–H5": 1.51}, "bader_charge_e": -0.34, "bader_charges_e": {"Si1": 2.17, "H2": -0.65, "H3": -0.65, "H4": -0.58, "H5": -0.64}, "work_function_eV": {"the_layer_alone": 3.66, "with_it": 3.88}, "wavenumbers_cm-1": "234i 192 195 258 414 575 617 866 928 979 989 1581 2068 2169 2194", "to_the_nearest_spectators_Å": ["H5–H(l) 1.84", "H3–H(l) 2.11", "Si1–H(l) 2.53"], "structure_Å": "Si1 0.00 0.00 1.26; H2 1.26 0.78 1.41; H3 0.27 -1.43 1.57; H4 -1.49 0.07 0.48; H5 -0.69 0.42 2.54; Ti(s) -1.18 0.42 -1.27; Si(s) 0.96 -0.90 -1.23; H(l) -2.01 1.67 2.28; H(l) 0.65 -2.75 -0.03; H(l) 0.39 2.50 1.30"}}, "notes": ["The clean face's top is no saddle.", "The two faces' tops are bound in unlike ways, so their difference includes a change of path.", "Where a top lies below the reactants or the products, the barrier is only the rise to the higher of those.", "In RPBE the reactant lies above the free molecule at this structure, so barriers and rates from that state mean little there."], "doubts": ["Some of these results are doubtful; see the notes after them."], "notes_on_the_results": {"doubts": ["SiH4*, with the layer, moves an atom of the slab by about 1.64 Å, so it doesn't simply lie on the face as that was cut.", "SiH4* on the clean face has a pose 0.14 eV lower in rev-vdW-DF2 that counts as broken, though its Si–H distance is only 1.97 Å, so its energy depends on where a bond is taken to end.", "In rev-vdW-DF2 4 of 6 starts of SiH4* on the clean face didn't stay as they were. The lowest of those became SiH3* + H*, 0.14 eV below the given state, which may be short-lived.", "H*, with the layer, moves an atom of the slab by about 1.65 Å, so it doesn't simply lie on the face as that was cut.", "SiH3*, with the layer, moves an atom of the slab by about 1.89 Å, so it doesn't simply lie on the face as that was cut.", "The top, with the layer, moves an atom of the slab by about 1.89 Å, so it doesn't simply lie on the face as that was cut."]}, "run_times": ["a search for a fragment's layers with the learned potential PET-MAD (168 atoms): 6,295 s on 16 vCPUs (AMD EPYC).", "anneals by molecular dynamics, and relaxations with a learned potential, and not DFT (128 atoms): 128 s on one shared H100.", "relaxations with a learned potential, and not DFT (128 atoms): 2 s on one shared H100.", "rev-vdW-DF2 relaxation of a slab in our DFT code, 5 runs (128 atoms): 101 to 516 s each on 16 vCPUs (AMD EPYC, Intel Xeon).", "rev-vdW-DF2 single point on a slab in our DFT code, with a search for lower electronic states, 4 runs (128 to 133 atoms): 39 to 401 s each on 16 vCPUs (AMD EPYC, Intel Xeon).", "a search for a fragment's poses with the learned potential PET-MAD (77 atoms): 201 s on 16 vCPUs (AMD EPYC).", "a search for a step's saddles with the learned potential PET-MAD, 2 runs (77 to 133 atoms): 1,194 to 3,032 s each on 16 vCPUs (AMD EPYC, Intel Xeon).", "a search for a fragment's poses among spectators with the learned potential PET-MAD (133 atoms): 1,067 s on 16 vCPUs (AMD EPYC).", "rev-vdW-DF2 search for a saddle and its ends in our DFT code, with the learned potential PET-MAD choosing the steps (133 atoms): 825 s on 16 vCPUs (Intel Xeon).", "r²SCAN+rVV10 single point on a slab in our DFT code, with a search for lower electronic states, 2 runs (128 to 133 atoms): 241 to 388 s each on 16 vCPUs (Intel Xeon).", "optB88-vdW single point on a slab in our DFT code, with a search for lower electronic states, 2 runs (128 to 133 atoms): 47 to 56 s each on 16 vCPUs (AMD EPYC).", "RPBE single point on a slab in our DFT code, with a search for lower electronic states, 2 runs (128 to 133 atoms): 42 to 47 s each on 16 vCPUs (AMD EPYC).", "rev-vdW-DF2 force constants of an adsorbate by finite differences in our DFT code (133 atoms): 414 s on 16 vCPUs (Intel Xeon)."]}